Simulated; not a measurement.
{"formula": "Tl4Ce3YS8", "space_group": "R-3m", "property": "orbital make-up of the electronic states", "method": {"name": "r²SCAN+rVV10, with Löwdin's projections of the states", "program": "our DFT code", "known_error": "In our tests on 61 crystals, our DFT code and VASP agreed within 0.05 eV on a centre and 1 point on a share nine times in ten, but another choice of orbitals often changes a share by 10 to 60% of itself, and typically moves a centre by 0.1 eV, or by 0.3 for an early metal's d and 0.7 for a metal's p."}, "notes": ["Our DFT code projects the states on free atoms' orbitals, made orthogonal by Löwdin's method, and our own script averages over energy, so counts and shares are approximate.", "A shell's centre is the mean energy of the middle 80% of its filled states, over all its element's atoms, and its marks are the means around their 10% and 90% points. Its count includes its share of the bonds, so a formally empty shell has one too.", "Energies are from the valence-band top, and states are counted down to −12 eV, or −17 for Tl 6s, Tl 6p, Ce 5d, Y 4d and S 3p. A shell may have gaps between its marks, so its centre is a mean and needn't be a level. Weight in a distant band can pull a mark far out, and the centre too.", "The shares of the highest filled and the lowest empty state are means over any states that are degenerate with them. Those within 0.3 eV can differ, since a flatter band nearby can outweigh that state.", "The rest of the states lies in shells that aren't named, such as most elements' outer s, or in no orbital, as between the atoms. Most metals' empty p shells aren't projected on, so their neighbours' counts and shares take in part of that weight.", "The d shells of Ce and Y are wide enough to take in part of the neighbours' states, so their weight in the filled states can be too high.", "These states are calculated without spin–orbit coupling, which would split Ce 4f and Tl 6p.", "The remaining notes are on the crystal's structure and ground state.", "r²SCAN leaves the 4f electron of trivalent Ce at the Fermi level, which can make an insulator a metal. A partly filled 4f shell has several states in r²SCAN, and a calculation can end in one that is up to 0.1 eV per atom above the lowest.", "With spin–orbit coupling a gap in r²SCAN+rVV10 is usually too narrow, so it needn't be nearer the real one than the gap without.", "r²SCAN+rVV10 can choose the wrong magnetic order, or give one to a crystal that really has none."], "caution": "The crystal's structure or ground state is in some doubt; see the notes after the results.", "structure": {"cell": {"a": 8.291, "c": 22.204}, "sites": [["Tl", "3a", 0, 0, 0], ["Tl", "9e", 0.5, 0, 0], ["Ce", "9d", 0.5, 0, 0.5], ["Y", "3b", 0, 0, 0.5], ["S", "6c", 0, 0, 0.2359], ["S", "18h", 0.1622, 0.8378, 0.5679]], "relaxed_in": "r²SCAN+rVV10", "starting_structure": "a calculated one from the Alexandria database"}, "values": {"filled_shells": {"Tl 6s": {"electrons_per_atom": 1.9, "centre_eV": -5.35, "lower_mark_eV": -6.8, "upper_mark_eV": -2.1}, "Tl 6p": {"electrons_per_atom": 0.9, "centre_eV": null, "lower_mark_eV": null, "upper_mark_eV": -2.9}, "Ce 5d": {"electrons_per_atom": 1.7, "centre_eV": null, "lower_mark_eV": null, "upper_mark_eV": -2.4}, "Ce 4f": {"electrons_per_atom": 1.2, "centre_eV": -0.32, "lower_mark_eV": -2.6, "upper_mark_eV": 0.0}, "Y 4d": {"electrons_per_atom": 1.7, "centre_eV": null, "lower_mark_eV": null, "upper_mark_eV": -2.4}, "S 3p": {"electrons_per_atom": 4.6, "centre_eV": -3.24, "lower_mark_eV": -4.7, "upper_mark_eV": -2.2}}, "shares_within_0.3_eV_of_the_valence_band_top_percent": {"Ce 4f": 98}, "shares_within_0.3_eV_of_the_conduction_band_bottom_percent": {"Ce 4f": 80, "Ce 5d": 7, "Tl 6p": 5, "Y 4d": 3, "S 3p": 2, "the rest": 2}, "shares_of_the_highest_filled_state_percent": {"Ce 4f": 100}, "shares_of_the_lowest_empty_state_percent": {"Ce 4f": 75, "Tl 6p": 9, "Ce 5d": 6, "Y 4d": 5, "S 3p": 1, "the rest": 2}, "other_spins_edge_below_the_valence_band_top_eV": 1.04, "other_spins_edge_above_the_conduction_band_bottom_eV": 0.26, "top_and_bottom_have_opposite_spins": false}, "ground_state": {"method": "r²SCAN+rVV10", "program": "our DFT code", "energy_above_hull_meV_per_atom": 4, "magnetic_order": "ferromagnetic", "kind_of_order_is_decided_in_this_method": false}, "notes_on_the_results": {"notes": ["Part of Tl 6p lies far down, among the s bands, which pull its lower mark down to −13.0 eV, and can pull its centre too, which comes out at −5.24 eV, so neither is given as a value.", "Part of Ce 5d lies far down, among the s bands, which pull its lower mark down to −12.8 eV, and can pull its centre too, which comes out at −4.59 eV, so neither is given as a value.", "Part of Y 4d lies far down, among the s bands, which pull its lower mark down to −12.4 eV, and can pull its centre too, which comes out at −4.41 eV, so neither is given as a value.", "The remaining notes are on the crystal's structure and ground state.", "The magnetic order is undecided, since the lowest states are too close to rank with confidence.", "Beside the open 4f shell of trivalent Ce, the gap in r²SCAN+rVV10 usually opens at the 4f levels, and one of this size was typically a third of HSE06's in our tests."]}, "run_times": {"this_property": ["Our DFT code, r²SCAN+rVV10 single point with density of states (16 atoms, 5×5×5 k-mesh, 8×8×8 k-mesh for the density of states, spin-polarised): 1.7 min on 16 vCPUs (AMD EPYC)."]}}